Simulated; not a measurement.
{"formula": "SrRu2O6", "space_group": "P-31m", "property": "thermal expansion", "method": {"name": "the quasi-harmonic approximation to first order (Grüneisen's relation), by finite displacements in r²SCAN", "program": "The DFT code for the forces and stresses, with our own scripts for the phonons and their sums", "known_error": "In our test of r²SCAN on 31 insulators without moments, mostly simple and all bonded in three dimensions, which left out unsettled results, the mean coefficient near 300 K was typically 9% from the measured one, and nine in ten were within 20%."}, "notes": ["The remaining notes are on the crystal's structure and ground state.", "r²SCAN can choose the wrong magnetic order, or give one to a crystal that really has none."], "caution": "The crystal's structure or ground state is in some doubt; see the notes after the results.", "values": {"mean_linear_expansion_at_300_K_1e-6_per_K": null}, "structure": {"cell": {"a": 5.216, "c": 5.254}, "sites": [["Sr", "1a", 0, 0, 0], ["Ru", "2d", "1/3", "2/3", 0.5], ["O", "6k", 0.379, 0, 0.2998]], "relaxed_in": "r²SCAN", "starting_structure": "a calculated one from the Materials Project"}, "ground_state": {"method": "r²SCAN", "program": "dft", "energy_above_hull_meV_per_atom": 0, "magnetic_order": "antiferromagnetic"}, "notes_on_the_results": {"notes": ["The expansion isn't settled, since its modes vary too much over the zone: a set of wavevectors and a finer one give mean linear coefficients of 4.2 and 5.4 × 10⁻⁶/K, and differ by up to 2.4 along an axis. The numbers that follow may be far off, and aren't counted as results. The phonons are frozen waves at 2 special wavevectors, in supercells of up to 36 atoms, with the crystal pulled and pushed by up to 0.8%. As a check, a set that samples the zone more coarsely (2 special wavevectors, in supercells of up to 36 atoms) gives a mean coefficient of 4.2 × 10⁻⁶/K and a mean Grüneisen parameter of 0.49. Along an axis the two sets' coefficients differ by up to 2.4 × 10⁻⁶/K. Both sets were chosen by the learned potential PET-OMat, which gives 10.4 × 10⁻⁶/K for the mean coefficient, on a structure that the potential relaxed and DFT didn't.", "At 300 K the mean linear coefficient is 5.4 × 10⁻⁶/K: 0.3 across c and 15.5 along c. The mean coefficient is 4.2 at 200 K, 6.0 at 400 K, 6.4 at 500 K, 6.8 at 700 K and 7.0 at 1000 K, and averages 6.6 from 300 to 1000 K. By 1300 K its length along an axis has changed by over 1.7%, beyond which this first-order theory isn't trusted. At face value, and if the crystal stays solid, it gives 7.1 at 1300 K. The modes and the stiffness are kept as at 0 K, so above 300 K a real crystal's coefficient usually rises further than these do. At 100 K these wavevectors give 2.3, which may be far off, since they stand poorly for the lowest modes.", "At 300 K the coefficient is the mean Grüneisen parameter, 0.64, times the heat capacity, 2.29 J/(K cm³), over three times the bulk modulus, 89.9 GPa by Reuss's bound, all at the volume that zero-point motion gives at 0 K. The first two multiply to the thermal pressure coefficient, by which the pressure rises at fixed volume: 1.46 MPa/K. The full quasi-harmonic approximation, which lets the crystal soften as it swells, gives 5.5 × 10⁻⁶/K, and in insulators tends to overshoot.", "The lowest third of the modes, at 137 cm⁻¹ on average and with 37% of their kinetic energy on Ru, have a Grüneisen parameter of 0.67, and add 2.4 × 10⁻⁶/K to the mean coefficient. For the middle third (358 cm⁻¹, 78% on O) those are 0.52 and 1.5, and for the highest (576 cm⁻¹, 91% on O) 0.74 and 1.5. In the coarser set of wavevectors the parameters differ from these by up to 0.36, and the frequencies by up to 1%. Modes with a negative Grüneisen parameter cancel 15% of what the rest adds. In the coarser set that share is 39%.", "If the cell were held, the thermal pressure would grow by 1.09 across c and 1.58 along c, in MPa/K. The compliances that turn that into strain, at the volume of 0 K, are S₁₁ + S₁₂ = 3.89, S₁₃ = −2.48 and S₃₃ = 13.3 per TPa.", "Zero-point motion changes the static crystal's volume by +0.56%, and warming to 300 K by a further +0.28%, which makes 13.87 Å³ per atom. That takes the bulk modulus from the static crystal's 91.9 GPa to 89.2. The heat capacity at 300 K is 19.0 J/(K·mol of atoms) at constant volume, and 19.1 at constant pressure.", "In DFT the crystal passes our test of stability at the wavevectors that give these numbers, near the volume that zero-point motion gives it. It is stable throughout the zone in the learned potential PET-OMat, on a structure that the potential relaxed and DFT didn't. Left out are defects, melting and other changes of phase, and any anharmonicity beyond the modes' shift with strain. The spins are held in their order of 0 K at every temperature, so the change of volume as that order is lost, as in Invar, is left out too, as is their heat capacity. Heat's excitation of an ion's low-lying d or f levels isn't calculated, so where such levels are unequally filled the axes can be far off.", "A separate calculation of its harmonic spectrum, by frozen waves, found no imaginary mode at its own wavevectors.", "The remaining notes are on the crystal's structure and ground state.", "Without a U, the gap in r²SCAN of a compound with moments on an open d shell can be several times too narrow.", "The ground state leaves out spin–orbit coupling, which is strong on Ru, and can change or remove the moments, and with them the order and any gap."]}, "run_times": {"this_property": ["The learned potential PET-OMat, relaxation, and quasi-harmonic phonons in supercells (9-atom unit cell): 1.9 min on 4 vCPUs (Intel Xeon).", "r²SCAN single point, 14 runs (18 atoms, 108 k-points, spin-polarised): 16 to 37 s each on 4 vCPUs (AMD EPYC), summing to 4.8 min.", "r²SCAN single point, 88 runs (spin-polarised): from 30 s (18 atoms, 108 k-points) to 4.2 min (36 atoms, 60 k-points) on 16 vCPUs, summing to 2.1 h.", "Together these used 34 vCPU-hours."]}}